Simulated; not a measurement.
{"formula": "NiHf2S4", "space_group": "Fd-3m", "property": "Bader charges", "method": {"name": "r²SCAN, with Bader's analysis of the density", "program": "our DFT code", "known_error": "In our tests on over 100 crystals, our DFT code's and VASP's mean charges of an element differed by 0.01 e in the median, and by about 0.3 e at most, in perchlorates, where our DFT code's match a calculation with all the electrons."}, "notes": ["A Bader charge is not an oxidation state: in a salt it's usually smaller, and in an alloy it also counts how the atoms share the space.", "Our own script averages the atoms' charges, and gives any maximum of the density on a bond between two like atoms of a non-metal or metalloid to those atoms.", "Electrons between the atoms, as in an electride, count as an atom's unless the density has a maximum there.", "The values leave out spin–orbit coupling."], "caution": "The crystal's structure or ground state is in some doubt; see the notes after the results.", "structure": {"origin_choice": 2, "cell": {"a": 10.208}, "sites": [["Ni", "8a", 0.125, 0.125, 0.125], ["Hf", "16d", 0.5, 0.5, 0.5], ["S", "32e", 0.2498, 0.2498, 0.2498]], "relaxed_in": "r²SCAN", "starting_structure": "a calculated one from the Alexandria database"}, "values": {"mean_charges_e": {"Ni": 0.5, "Hf": 2.12, "S": -1.18}, "mean_basin_volumes_Å3": {"Ni": 13.4, "Hf": 12.4, "S": 23.7}}, "ground_state": {"method": "r²SCAN", "program": "our DFT code", "energy_above_hull_meV_per_atom": 72, "magnetic_order": "none"}, "notes_on_the_results": {"notes": ["The remaining notes are on the crystal's structure and ground state.", "Another structure of this formula, one built by analogy with a form of NiZr₂S₄, in space group Cm, lies 59 meV per atom below the crystal."]}, "run_times": {"this_property": ["Our DFT code, r²SCAN single point with Bader charges (14 atoms, 7×7×7 k-mesh): 16 s on 4 vCPUs (AMD EPYC)."]}}